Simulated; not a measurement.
{"formula": "RbCaSbBr6", "space_group": "P312", "property": "spin–orbit splittings at the band edges", "method": {"name": "r²SCAN with spin–orbit coupling", "program": "dft", "known_error": "In our tests on 11 semiconductors with no atom heavier than tellurium, r²SCAN's split-off energies were typically 5% under the measured ones (in Carrier and Wei, arXiv:cond-mat/0403409), while its gaps are usually too narrow, and its spin splittings have had only one test against measurement (Sakano et al., arXiv:1205.3005)."}, "notes": ["The bands, and so the gap, were made self-consistent with spin–orbit coupling, with no atom moved.", "Coordinates of k are in the reciprocal axes of the conventional cell.", "The remaining notes are on the crystal's structure and ground state.", "The gap of a halide in r²SCAN+rVV10 is typically 25 to 35% too narrow, by our tests.", "With spin–orbit coupling a gap in r²SCAN+rVV10 is usually too narrow, so it needn't be nearer the real one than the gap without."], "structure": {"cell": {"a": 7.388, "c": 7.132}, "sites": [["Rb", "1a", 0, 0, 0], ["Ca", "1d", "1/3", "2/3", 0.5], ["Sb", "1f", "2/3", "1/3", 0.5], ["Br", "6l", 0.3784, 0.007, 0.731]], "relaxed_in": "r²SCAN+rVV10", "starting_structure": "a calculated one from the Alexandria database"}, "values": {"r²SCAN_gap_without_the_coupling_eV": 3.27, "r²SCAN_gap_with_the_coupling_eV": 2.98, "valence_top_at": "near k = (0.33, 0.33, 0.25)", "conduction_bottom_at": "near k = (0.33, 0.33, 0.23)", "valence_spin_splitting_meV": 32, "conduction_spin_splitting_meV": 330}, "ground_state": {"method": "r²SCAN+rVV10", "program": "dft", "energy_above_hull_meV_per_atom": 32, "magnetic_order": "none"}, "notes_on_the_results": {"notes": ["Without the coupling, neither edge is a threefold level that lies clear of the other bands, so no split-off energy is given.", "Spins at the valence edge: the band's two branches lie 32 meV apart, with their spins along [0 0 1]. The edge is a valley away from the k-points at which time reversal makes them meet, so it has no linear coefficient. Of such points the band comes nearest to the edge at L, 64 meV lower, near which its branches part by 2αk, with α of 0.20 eV Å along [0 2 1], 0.13 along [2 1 0], and next to nothing at right angles to both.", "Spins at the conduction edge: the band's two branches lie 325 meV apart, with their spins along [0 0 1]. The edge is a valley away from the k-points at which time reversal makes them meet, so it has no linear coefficient. Of such points the band comes nearest to the edge at A, 170 meV higher, near which its branches part by 2αk, with α of 0.33 eV Å along [0 0 1] and 0.25 across it."]}, "run_times": {"this_property": ["r²SCAN single point, 2 runs (9 atoms): 8 s (36 k-points) and 15 s (150 k-points) on 4 vCPUs (Intel Xeon).", "r²SCAN single point with band energies, 3 runs (9 atoms, 36 k-points): from 16 s to 18 s (both of those: bands at 13 k-points) on 4 vCPUs (Intel Xeon), summing to 51 s.", "r²SCAN+SOC single point with band energies (9 atoms, 36 k-points, with a search for the band edges over many further k-points): 17 s on 16 vCPUs (AMD EPYC).", "Together these used 9.5 vCPU-minutes."]}}